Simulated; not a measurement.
{"formula": "Ba2EuNbO6", "space_group": "Fm-3m", "property": "electric field gradients and quadrupole couplings", "method": {"name": "r²SCAN", "program": "dft", "known_error": "In our tests on 74 crystals, none a known magnet or with a U, 83 quadrupole couplings lay typically 10% from the measured ones, but small ones can be far off, and in four salts with nearly degenerate d orbitals Fe's Mössbauer splittings were mostly 1.6 to 3 times too large."}, "notes": ["The gradients are for atoms at rest. Vzz is the tensor's principal value of largest size. A coupling is the size of eQVzz/h, for the isotope's tabulated quadrupole moment Q (Stone, IAEA, INDC(NDS)-0833, 2021).", "Spin–orbit coupling is left out, which can move the gradients at and beside Eu. In our tests it moved some heavy elements' by next to nothing, and Bi's in Bi₂Se₃ by over half.", "The gradients are those of the magnetic state, whose order, uneven filling of the orbitals or slight distortion can give a site a gradient or an asymmetry that the structure's symmetry forbids. Where it makes a site's atoms differ, the largest is given. An NQR line leaves out the hyperfine field of that order, which would split it.", "The remaining notes are on the crystal's structure and ground state.", "A real form can lie above another if it is made at high pressure or temperature. DFT can also misrank two forms, as r²SCAN puts rutile above anatase, and hcp Co above bcc.", "r²SCAN puts Eu's filled 4f levels too high, which narrows the gap of a compound of divalent Eu or closes it, and its volume can be 5% too small. It also binds trivalent Eu too weakly, by about 0.6 eV for each Eu atom beyond its usual error, in our test against measurement.", "Beside the open 4f shell of trivalent Ce, Eu or Yb, the gap in r²SCAN usually opens at the 4f levels, and was 4 to 8 times too narrow in our tests on five oxides.", "r²SCAN can choose the wrong magnetic order, or give one to a crystal that really has none."], "caution": "The crystal's structure or ground state is in some doubt; see the notes after the results.", "values": {"sites": {"Ba": {"Vzz_1e21_V_per_m2": -0.43, "asymmetry": 0.0, "isotope": "137Ba", "quadrupole_coupling_size_MHz": 2.45, "highest_NQR_line_MHz": 1.22}, "Eu": {"Vzz_1e21_V_per_m2": null}, "Nb": {"Vzz_1e21_V_per_m2": -0.55, "asymmetry": 0.0, "isotope": "93Nb", "quadrupole_coupling_size_MHz": 4.25, "highest_NQR_line_MHz": 0.708}, "O": {"Vzz_1e21_V_per_m2": -1.31, "asymmetry": 0.23, "Vzz_axis": "towards a neighbouring Nb", "isotope": "17O", "quadrupole_coupling_size_MHz": 0.812, "highest_NQR_line_MHz": 0.241}}}, "structure": {"cell": {"a": 8.538}, "sites": [["Ba", "8c", 0.25, 0.25, 0.25], ["Eu", "4a", 0, 0, 0], ["Nb", "4b", 0.5, 0.5, 0.5], ["O", "24e", 0.2665, 0, 0]], "relaxed_in": "r²SCAN", "starting_structure": "a calculated one from the Materials Project"}, "ground_state": {"method": "r²SCAN", "program": "dft", "energy_above_hull_meV_per_atom": 7, "magnetic_order": "ferromagnetic", "kind_of_order_is_decided_in_this_method": false}, "notes_on_the_results": {"notes": ["In 10²¹ V/m², Vzz comes out as +1.34 (asymmetry 0.00) at Eu. That isn't given as a value, since the f shell isn't half full, and this calculation can't be relied on for which of its orbitals are filled.", "By Löwdin's projections, O's p orbital along the axis of Vzz holds 1.65 electrons, and the two across it 1.65 each on average. These counts move charge from anions to cations, so they compare only between sites with like neighbours, and to about 0.03 electron. In our tests an imbalance of under 0.2 electron followed the gradient poorly.", "The remaining notes are on the crystal's structure and ground state.", "The crystal lies 7 meV per atom above another structure of this formula, one from the Materials Project in space group I4/m.", "Its Eu has a moment of about 6 μB, which marks it as trivalent, or nearly so. The real trivalent ion has no moment in its ground state, since its orbital moment, which is left out here, cancels its spin. r²SCAN also puts its one empty majority-spin 4f level at or just above the Fermi level, which closes any real gap or makes it far too narrow.", "The magnetic order is undecided, since the lowest states are too close to rank with confidence.", "The gap depends on the order: in r²SCAN and on the same k-points, another state, with opposed spins and no net moment, has a gap that is 0.06 eV wider.", "A distortion to a lower symmetry strains the crystal by up to 0.5% and shifts atoms by up to 0.01 Å, which is averaged out in the structure that is given."]}, "run_times": {"this_property": ["r²SCAN single point with electric field gradients (10 atoms, 6×6×6 k-mesh, spin-polarised): 26 s on 4 vCPUs (AMD EPYC).", "r²SCAN single point (10 atoms, 6×6×6 k-mesh, spin-polarised): 30 s on 4 vCPUs (AMD EPYC).", "Together these used 3.7 vCPU-minutes."]}}